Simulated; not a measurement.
{"formula": "In8Sn3Bi2", "space_group": "C2/m", "property": "electric field gradients and quadrupole couplings", "method": {"name": "r²SCAN", "program": "dft", "known_error": "In our tests on 74 crystals, 83 quadrupole couplings of various elements lay typically 10% from the measured ones, and within 25% four times in five, though small ones can be far off."}, "notes": ["The gradients are for atoms at rest. Vzz is the tensor's principal value of largest size. A coupling is the size of eQVzz/h, for the isotope's tabulated quadrupole moment Q (Stone, IAEA, INDC(NDS)-0833, 2021, and for Bi arXiv:2503.19488). A site's number counts its element's sites in the structure's order. The gradients are calculated with harder PAW data than usual, which can change the gradients at elements other than Bi by about a tenth.", "Spin–orbit coupling is left out, which can move the gradients at and beside In, Sn and Bi. In our tests it moved some heavy elements' by next to nothing, and Bi's in Bi₂Se₃ by over half.", "The remaining notes are on the crystal's structure and ground state.", "r²SCAN puts grey tin, the reference for Sn, about 0.1 eV per atom too far below white tin, the metal (against the real difference in Mehl et al., arXiv:2010.07168). So a metal's formation energy can be about 0.1 eV too high for each Sn atom, as our fit to measured intermetallics also finds, with a wide scatter. That changes its energy above the hull only where elemental Sn is a competing phase."], "caution": "Some of these results are doubtful; see the notes after them.", "values": {"sites": {"In1": {"Vzz_1e21_V_per_m2": -4.54, "asymmetry": 0.81, "isotope": "115In", "quadrupole_coupling_size_MHz": 84.8, "highest_NQR_line_MHz": 13.4}, "In2": {"Vzz_1e21_V_per_m2": -4.79, "asymmetry": 0.67, "isotope": "115In", "quadrupole_coupling_size_MHz": 89.5, "highest_NQR_line_MHz": 14.4}, "In3": {"Vzz_1e21_V_per_m2": -3.54, "asymmetry": 0.83, "isotope": "115In", "quadrupole_coupling_size_MHz": 66.0, "highest_NQR_line_MHz": 10.4}, "Sn1": {"Vzz_1e21_V_per_m2": -10.3, "asymmetry": 0.13}, "Sn2": {"Vzz_1e21_V_per_m2": -6.21, "asymmetry": 0.44}, "Bi": {"Vzz_1e21_V_per_m2": 10.9, "asymmetry": 0.65, "Vzz_axis": "at 39° to its shortest bond (to In)", "isotope": "209Bi", "quadrupole_coupling_size_MHz": 111, "highest_NQR_line_MHz": 17.8}}}, "structure": {"cell": {"a": 18.754, "b": 6.376, "c": 6.338, "beta": 101.32}, "sites": [["In", "4i", 0.1456, 0, 0.8008], ["In", "4i", 0.4259, 0, 0.0704], ["In", "8j", 0.1463, 0.2567, 0.353], ["Sn", "2a", 0, 0, 0], ["Sn", "4h", 0, 0.2508, 0.5], ["Bi", "4i", 0.2712, 0, 0.2224]], "relaxed_in": "r²SCAN", "starting_structure": "a calculated one from the Alexandria database"}, "ground_state": {"method": "r²SCAN", "program": "dft", "energy_above_hull_meV_per_atom": 99, "magnetic_order": "none"}, "notes_on_the_results": {"notes": ["At Bi, a coarser mesh of k-points changes the gradient by 13%.", "By Löwdin's projections, Bi's p orbital along the axis of Vzz holds 1.00 electrons, and the two across it 1.07 each on average. These counts move charge from anions to cations, so they compare only between sites with like neighbours, and to about 0.03 electron. In our tests an imbalance of under 0.2 electron followed the gradient poorly.", "At In1, In2, In3, Sn1 and Sn2, a coarser mesh of k-points may change the gradient by up to a quarter, or by 0.04 × 10²¹ V/m² where it is small.", "Where the asymmetry is near 1, Vzz's sign and axis say little."]}, "run_times": {"this_property": ["r²SCAN single point with electric field gradients, 2 runs (13 atoms, 800 eV cutoff): 67 s (240 k-points) and 2.9 min (540 k-points) on 16 vCPUs (Intel Xeon).", "r²SCAN single point (13 atoms, 240 k-points): 18 s on 16 vCPUs (AMD EPYC).", "Together these used 69 vCPU-minutes."]}}